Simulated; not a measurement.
{"formula": "Li4CdO3", "space_group": "R-3m", "property": "orbital make-up of the electronic states", "method": {"name": "r²SCAN, with Löwdin's projections of the states", "program": "our DFT code", "known_error": "In our tests on 61 crystals, our DFT code and VASP agreed within 0.05 eV on a centre and 1 point on a share nine times in ten, but another choice of orbitals often changes a share by 10 to 60% of itself, and typically moves a centre by 0.1 eV, or by 0.3 for an early metal's d and 0.7 for a metal's p."}, "notes": ["Our DFT code projects the states on free atoms' orbitals, made orthogonal by Löwdin's method, and our own script averages over energy, so counts and shares are approximate.", "A shell's centre is the mean energy of the middle 80% of its filled states, over all its element's atoms, and its marks are the means around their 10% and 90% points. Its count includes its share of the bonds, so a formally empty shell has one too.", "What a shell has below the lowest energy that is counted, as in the 2s bands of N, O and F, is left out, so its count can be short.", "In our tests against measurement (in arXiv:1505.05245 and arXiv:2007.11150), r²SCAN put the d states of Zn and Cd 1.6 to 3.2 eV too high.", "Energies are from the valence-band top, and states are counted down to −12 eV, or −17 for Cd 4d. A shell may have gaps between its marks, so its centre is a mean and needn't be a level. Weight in a distant band can pull a mark far out, and the centre too.", "The shares of the highest filled and the lowest empty state are means over any states that are degenerate with them. Those within 0.3 eV can differ, since a flatter band nearby can outweigh that state.", "The remaining notes are on the crystal's structure and ground state.", "The gap in r²SCAN is typically 20 to 30% too narrow, by our tests."], "caution": "Some of these results are doubtful; see the notes after them.", "values": {"filled_shells": {"Cd 4d": {"electrons_per_atom": 10.0, "centre_eV": -6.48, "lower_mark_eV": -6.9, "upper_mark_eV": -5.2}, "O 2p": {"electrons_per_atom": 5.4, "centre_eV": -1.44, "lower_mark_eV": -3.3, "upper_mark_eV": -0.4}}, "shares_within_0.3_eV_of_the_valence_band_top_percent": {"O 2p": 92, "Cd 4d": 6, "the rest": 2}, "shares_within_0.3_eV_of_the_conduction_band_bottom_percent": {"O 2p": 25, "the rest": 75}, "shares_of_the_highest_filled_state_percent": {"O 2p": 93, "Cd 4d": 6, "the rest": 1}, "shares_of_the_lowest_empty_state_percent": {"O 2p": 20, "the rest": 80}}, "structure": {"cell": {"a": 3.265, "c": 24.193}, "sites": [["Li", "6c", 0, 0, 0.1933], ["Li", "6c", 0, 0, 0.4177], ["Cd", "3a", 0, 0, 0], ["O", "3b", 0, 0, 0.5], ["O", "6c", 0, 0, 0.2744]], "relaxed_in": "r²SCAN", "starting_structure": "a calculated one from the Open Quantum Materials Database"}, "ground_state": {"method": "r²SCAN", "program": "our DFT code", "energy_above_hull_meV_per_atom": 1, "magnetic_order": "none"}, "notes_on_the_results": {"notes": ["The rest of the states lies in shells that aren't named, such as most elements' outer s, or in no orbital, as between the atoms. At the conduction-band bottom it is so large that the named shells are a poor description. Most metals' empty p shells aren't projected on, so their neighbours' counts and shares take in part of that weight."]}, "run_times": {"this_property": ["Our DFT code, r²SCAN single point with density of states (8 atoms, 9×9×9 k-mesh, 20×20×20 k-mesh for the density of states): 14 s on 16 vCPUs (Intel Xeon)."]}}